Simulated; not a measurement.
{"step": "Ru(dmpd)2* + O* → Ru(dmpd)* + CH3C(CH2)CHC(CH3)CH2O*", "covered_by": "O*, 8 in the cell, or 5.0 a nm²", "abbreviations": {"dmpd": "2,4-dimethylpentadienyl, C7H11"}, "face": "Ru(0001)", "about": "Part of a network of reactions for the thermal atomic layer deposition of Ru on itself. The slab was cut from the crystal at rev-vdW-DF2's lattice (a = 2.711, c = 4.276 Å), and is 6.4 Å thick, with its lowest 50% of atoms held. In rev-vdW-DF2's tests of this slab with Cl, CO and an adatom, a finer k-mesh than the energies' moved an energy of adsorption by up to 0.01 eV (0.5%), a wider cell (where the site was the same) by 0.01 eV (0.6%), and more held layers by 0.07 eV (3.3%), where the percentages are of those energies' mean size.", "method": "Plane-wave PAW DFT in our DFT code. rev-vdW-DF2 made the structures and vibrations, from starts that learned potentials proposed, and r²SCAN+rVV10, optB88-vdW and RPBE are single points on those structures. optB88-vdW is close kin to rev-vdW-DF2, so their agreement shows little. RPBE has no dispersion, so it binds large fragments too weakly, to the slab and to each other. A star marks what is adsorbed. Energies are electronic, with no zero-point energy unless they say so. PET-MAD ran with D3 dispersion. The slab is Ru100, with its lowest 50 atoms held, in a cell of 1.59 nm² by 27.5 Å, with a dipole correction. Its k-mesh is 2×2 shifted for structures and 3×3 shifted for energies, which are extrapolated from a Gaussian smearing of 0.2 eV. Each energy had a search for lower electronic states. rev-vdW-DF2's also tested for a magnet, and the other methods have spin only where it found one. In a bond or a structure the slab's atoms are marked (s) and the layer's (l), and z is from the slab's highest atom under the layer alone. Atoms count as bonded within 1.22 times the sum of their covalent radii plus 0.1 Å, and hollows of different stacking aren't told apart. Wavenumbers are with the slab held still, so by the reduced mass the stretch of a bond to one of its atoms is too low, by up to about half where that atom is much the lighter. The layer is held still too, so the stretch of a heavy atom's bond to one of its light atoms can be several times too low. The layer's copies are spectators, and whatever the equation names is added to them. Every structure has that same count, which stay whole on the slab but are arranged anew, and its energy is taken against the layer alone, as its own search arranged it, which needn't be the lowest way. What is added can squeeze the spectators into the rest of a small cell, which can cost more than on a wide face at this coverage. Only a metal atom that is added, bare or in a complex, may bond to spectators, and not if one of its ligands is their like. Any other bond to one counts as another species, and so as another step. Whether such a layer would form, or last at a process's temperature, isn't tested here. Each reactant and product is at its lowest found, in a cell of its own with the whole layer. But Ru(dmpd)2* was sought by landing the free molecule, so a lower form may lie behind a barrier. A path may pass through such a form, and the values still count from the given one.", "the_layer_alone_in_rev-vdW-DF2": {"copies_by_their_bonds": {"O to 3 Ru": 8}}, "search": "The learned potential PET-MAD began 64 scans, and refined the lowest. DFT tried 2 of its lowest paths, and a lower one may exist. Moves between sites, of the spectators too, are taken to be faster than the step.", "known_errors": ["Against 15 barriers of small molecules on Ru, Rh, Ir and NiAl, derived from measurements (three are those of functionals that match molecular beams, one of them RPBE), the mean absolute error was 0.41 eV (46% of the mean size) in rev-vdW-DF2, 0.50 (55%) in r²SCAN+rVV10, 0.35 (39%) in optB88-vdW and 0.16 (18%) in RPBE. On average rev-vdW-DF2 put the 7 from the gas 0.56 eV (77%) too low, the 5 splittings on the surface 0.29 eV (31%) too low and the 3 recombinations 0.28 eV (22%) too high. In rev-vdW-DF2, 29 differences between them of over 0.2 eV (0.87 on average) were 58% off, and 86% had the right sign. So rev-vdW-DF2 missed our pass mark (0.2 eV and 25%, with differences under 50% off and 85% right in sign). RPBE met it. Trends between faces are barely tested. No measured case had a halogen, a precursor or a large ligand, or was on Mo or a silicide.", "In all 26 whole reactions that were checked against tabulated enthalpies (of metal halides, carbonyls and RuO₄), all four methods put the way from the gaseous precursor to the film too far uphill, by a mean 1.6 to 1.9 eV a molecule (47% to 57% of the mean size). Their spread doesn't show this error, and how it's shared among the steps is unknown.", "That check is of clean faces. Among spectators only two values were checked, water's binding among O on Ru and CO's barrier to burning among O on Rh (with 0.44 of a layer, against the measured 0.5), and the mean absolute error was 0.18 eV (20% of the mean size) in rev-vdW-DF2, 0.33 (37%) in r²SCAN+rVV10, 0.18 (21%) in optB88-vdW and 0.27 (30%) in RPBE. These are too few for a pass.", "A lower arrangement may exist. A fragment that is no step's reactant has seldom had such a start.", "Of 161 random states and tops on covered faces, a search twice as long from another seed found one lower by over 0.1 eV for 29 (18%), by 1.12 eV at most, and only a higher one for 25. It found one for 1 of the 2 that had none.", "In 14 random cases with no spin in the narrower cells, VASP's r²SCAN+rVV10 gave the saddles' heights over their two ends within 0.008 eV of this program's on average (1.0% of their mean size), and 0.04 eV at worst."], "outcome": "On the lowest proposed path DFT couldn't converge this step's saddle, so the barrier is only an estimate, which may be too high or too low. The top is no stationary point: DFT relaxed it with its reacting coordinates held where PET-MAD's path was highest, and with springs on any other bond within the adsorbate that was about to part. Its distances from the slab were held too, as a first relaxation slid away from that point or was otherwise unsound. ", "in_rev-vdW-DF2": {"apart": {"Ru(dmpd)2*": "C to 1 Ru (×2); C to 3 Ru", "O*": "O to 3 Ru"}, "at_the_top": {"bonds_to_the_slab_Å": {"C20–Ru(s)": [2.42], "C28–Ru(s)": [2.25], "C31–Ru(s)": [2.34], "O38–Ru(s)": [1.98, 2.01, 2.04]}, "own_bonds_Å": {"Ru1–C2": 2.18, "Ru1–C5": 2.15, "C2–C5": 1.41, "C5–C6": 1.5, "Ru1–C10": 2.13, "C5–C10": 1.47, "Ru1–C12": 2.2, "C10–C12": 1.43, "Ru1–C13": 2.14, "C12–C13": 1.45, "C12–C16": 1.5, "Ru1–C20": 2.38, "Ru1–C23": 2.5, "C20–C23": 1.41, "C23–C24": 1.51, "C23–C28": 1.46, "Ru1–C30": 2.34, "C28–C30": 1.48, "Ru1–C31": 2.46, "C30–C31": 1.43, "C30–C34": 1.5}, "bader_charge_e": -0.61, "bader_charges_e": {"Ru1": 0.65, "C2": -0.13, "C5": -0.05, "C6": 0.03, "C10": -0.11, "C12": -0.06, "C13": -0.11, "C16": 0.04, "C20": -0.25, "C23": -0.06, "C24": 0.01, "C28": -0.12, "C30": -0.1, "C31": -0.24, "C34": 0.02, "O38": -0.85}, "work_function_eV": {"the_layer_alone": 5.69, "with_it": 3.91}, "wavenumbers_cm-1": "76i 33i 32 40 48 64 76 78 91 133 145 149 165 166 179 197 218 224 238 260 280 296 318 324 351 373 384 391 395 413 414 418 432 441 450 464 492 527 566 569 573 723 752 770 789 802 832 845 847 857 871 883 911 939 951 955 958 965 969 977 982 993 1002 1005 1008 1024 1157 1175 1212 1278 1300 1317 1324 1333 1345 1347 1356 1363 1366 1374 1389 1407 1407 1418 1427 1432 1437 1437 1444 1447 1459 1475 2668 2756 2795 2939 2940 2973 2974 2979 2993 2994 2996 3006 3019 3027 3034 3042 3042 3052 3088 3097 3103 3114", "to_the_nearest_spectators_Å": ["H29–O(l) 2.77", "O38–O(l) 2.83", "O38–O(l) 2.84"]}}, "notes": ["Some of the clean face's values are from a cell of another width.", "The clean face's top is no saddle."], "run_times": ["a search for a fragment's layers with the learned potential PET-MAD (137 atoms): 3,325 s on 16 vCPUs (AMD EPYC).", "anneals by molecular dynamics, and relaxations with a learned potential, and not DFT (108 atoms): 91 s on one shared H100.", "relaxations with a learned potential, and not DFT (108 atoms): 1 s on one shared H100.", "rev-vdW-DF2 relaxation of a slab in our DFT code, 4 runs (108 atoms): 76 to 169 s each on 16 vCPUs (AMD EPYC).", "rev-vdW-DF2 single point on a slab in our DFT code, with a search for lower electronic states, 4 runs (108 to 146 atoms): 48 to 1,926 s each on 16 vCPUs (AMD EPYC, Intel Xeon).", "a search for a fragment's poses with the learned potential PET-MAD (137 atoms): 585 s on 16 vCPUs (AMD EPYC).", "a search for a step's saddles with the learned potential PET-MAD, 2 runs (138 to 146 atoms): 6,527 to 9,581 s each on 16 vCPUs (AMD EPYC, Intel Xeon).", "a search for a fragment's poses among spectators with the learned potential PET-MAD (145 atoms): 699 s on 16 vCPUs (Intel Xeon).", "rev-vdW-DF2 search for a saddle and its ends in our DFT code, with the learned potential PET-MAD choosing the steps (146 atoms): 17,054 s on 16 vCPUs (AMD EPYC).", "r²SCAN+rVV10 single point on a slab in our DFT code, with a search for lower electronic states, 2 runs (108 to 146 atoms): 284 to 1,586 s each on 16 vCPUs (AMD EPYC, Intel Xeon).", "optB88-vdW single point on a slab in our DFT code, with a search for lower electronic states, 2 runs (108 to 146 atoms): 93 to 275 s each on 16 vCPUs (AMD EPYC, Intel Xeon).", "RPBE single point on a slab in our DFT code, with a search for lower electronic states, 2 runs (108 to 146 atoms): 75 to 216 s each on 16 vCPUs (AMD EPYC, Intel Xeon).", "rev-vdW-DF2 relaxation of a held top in our DFT code, with the learned potential PET-MAD choosing the steps (146 atoms): 180 s on 16 vCPUs (AMD EPYC).", "rev-vdW-DF2 force constants of an adsorbate by finite differences in our DFT code, 7 runs (146 atoms): 1,086 to 3,170 s each on 16 vCPUs (AMD EPYC, Intel Xeon)."]}